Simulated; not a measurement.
{"reaction": "[Cu(C₄H₂O₄)(H₂O)₃] + e⁻ ⇌ [Cu(C₄H₂O₄)(H₂O)₃]⁻", "what": "Reduction of Cu(II) with 1 × maleate, at a net charge of 0, to Cu(I), with no proton", "ligand": {"name": "maleate", "as_a_neutral_molecule": "C₄H₄O₄", "SMILES_without_its_movable_protons,_and_with_its_donors_numbered": "[O-:1]C(=[O:2])/C=C\\C([O-:3])=[O:4]"}, "about": "An equilibrium in water at 25 °C and infinite dilution, of the sort that decides what wet etches, cleans and polishes dissolve and keep in solution. A complex here has one central atom, and is given in its lowest form found, with whatever number of bound waters that has. Ions and ligands are crossed to fill series, so many of these species would really precipitate, polymerise or react further, or form too slowly to be seen, and none of that is considered.", "series": ["Reduction of M(II) with 1 × maleate, at a net charge of 0, to M(I), with no proton", "Reduction of Cu(II) with 1 × L, at a net charge of 0, to Cu(I), with no proton", "Reduction of Cu(II) with n × maleate, at a net charge of +2 − 2n, to Cu(I), with no proton", "Reduction of Cu(II) with 1 × maleate, at a net charge of q, to Cu(I), with no proton"], "method": {"solvent": "There are two models of the water, both inside a continuum. The fuller one gives each solute 12 explicit outer waters, beyond any that are bound to its centre. The other has no outer waters. The continuum has no hydrogen bonds, and hydrates small or highly charged ions too weakly, so without outer waters a reaction that neutralises charge is often too favourable by many powers of ten.", "structures": "The learned potential OrbMol-v2, with a cheap continuum and corrections from DFT, searched the number of bound waters, the donors, the protons' places, the shape and the conformation. The lowest forms were then relaxed in B3LYP-D4 by PySCF, in C-PCM water with SMD's radii, with def2-SVP on H to F, def2-TZVP on heavier atoms (less the main groups' f functions), and diffuse functions on N, chalcogens and halogens. They were ranked by their free energy in ωB97M-V, the main method, less 8 kJ/mol for each bound water, which is our estimate of its gain from outer waters. The lowest was given outer waters, as were any close second and any likely form with one or two more bound waters, which may last only among outer ones. The lowest of those was then taken, by that method and the potential's vibrations, or by DFT's own where those were in doubt. It's used in every method. The model with no outer waters uses the form from which that cluster was begun, which needn't be its own lowest. Except under its clusters, a species is described below as it is with no outer waters.", "outer_waters": "The learned potential searched about 250 arrangements of the outer waters on that form, and B3LYP-D4 relaxed the whole of the likeliest cluster in which the solute keeps its protons and ligands. Its vibrations are from one-sided differences of DFT's forces, less the potential's estimate of their anharmonic error. A solute X has the chemical potential of X(H₂O)₁₂, less that of (H₂O)₁₂ at a twelfth of the liquid's concentration. One minimum so stands for the liquid's many arrangements. Bound waters may come off as it relaxes, which leaves more than 12 outer ones, and those further ones are subtracted at water's own chemical potential. The solute's conformation isn't searched again among the waters, so it may keep an inner hydrogen bond that they would really open. A free ligand, or an ion with only water's ligands, usually has the mean of two or three independent searches. Any CCSD(T) value with outer waters is ωB97M-V's, plus what CCSD(T) changes in the reaction without them, in which each proton is for this counted as H₃O⁺ less H₂O. There is none if a species has another form among the waters.", "free_energies": "All methods share the terms for nuclear motion: a rigid rotor with B3LYP-D4's unscaled harmonic vibrations, from differences of its forces, with Grimme's free-rotor entropy for modes under about 100 cm⁻¹. Small imaginary wavenumbers, which waters' nearly free turns often give, count as real. The terms include the spin's multiplicity and the symmetry number, which for a complex and its clusters is that of its donors on the nearest ideal polyhedron, halved if it's chiral and its ligand isn't. A linear complex has the whole molecule's, if that is larger. Other forms, conformers and orbital degeneracy aren't counted. Solutes are at 1 mol/L, and water is the pure liquid.", "energies": "Final energies are single points by PySCF, in the def2-TZVPD basis with density fitting, in SMD's continuum of water at 25 °C, with SMD18's radii for Br and I and at least 2 Å for each metal. Elements past Kr have def2's scalar-relativistic core potentials, and there is no other relativity, no spin–orbit coupling and no counterpoise correction. The second continuum is C-PCM, with 1.2 times the van der Waals radii (1.32 Å for H, and at least 2.4 Å for metals) and no surface tensions. The values in a vacuum are on the same structures. There most ions with two or more negative charges don't bind their last electrons, which only the basis holds in. ωB97M-V was repeated in def2-QZVPPD, as a check of the basis. Psi4 repeated ωB97M-V as a second code, with PCMSolver's IEF-PCM on the same spheres, in the median of five tilings. It began from PySCF's orbitals in a small basis, and took from PySCF SMD's surface tensions and any core potentials' integrals. Open shells are unrestricted. Several fillings of the centre's open shell were tried where its levels lie close.", "water": "With outer waters, a water molecule's chemical potential is the step from (H₂O)₁₂ to (H₂O)₁₃, by the means of about 16 searches of each. Without them, it's that of one molecule in the continuum, at 55.34 mol/L.", "protons": "With outer waters, the proton's chemical potential is calculated, as the step from (H₂O)₁₂ to H⁺(H₂O)₁₂. Without them it isn't calculated: its hydration free energy is −1112.5 kJ/mol, which Tissandier and colleagues derived from measurements (as given by Kelly, Cramer and Truhlar, J. Phys. Chem. B 111, 408).", "electrons": "The electron is at the standard hydrogen electrode, with H₂ gas at 1 bar calculated in the same method.", "properties": "Charges, spins and Wiberg's bond orders are of ωB97M-V's orbitals in SMD, in intrinsic atomic orbitals that are built on the free atoms' Hartree–Fock orbitals. The frontier levels are that calculation's too, where the lowest empty one is often a diffuse state, and the dipole is about the centre of mass.", "tests": "Of 464 species that were searched again with twice the starts, 13 came out over 14 kJ/mol lower with outer waters, which is 2.5 powers of ten in a constant, and 13 as much higher. The largest fall was 25 kJ/mol. Of 925 searches of outer waters on ions that had several, 1 ended over 25 kJ/mol above their middle one, or the lower of two. Such a stray is left out, but wouldn't be noticed in a complex with a ligand, which nearly always has only one. In 189 reactions with no outer waters, ωB97M-V/def2-QZVPPD was 2.9 kJ/mol from the main method on average (4.2% of their free energies' mean size). In 189 reactions with no outer waters, ωB97M-V by Psi4 was 0.9 kJ/mol from the main method on average (1.3% of their free energies' mean size).", "runs": "The runs below include those on rival forms, whose warnings needn't apply to the forms that are used."}, "free_energy's_parts_kJ_per_mol, with H₂ as the reductant": {"ωB97M-V energy in a vacuum": 1319.3, "ωB97M-V SMD solvation": -170.9, "the protons' cited hydration": -1112.5, "B3LYP-D4 nuclear motion, with spin and symmetry": -55.9, "total with no outer waters": -20.0, "ωB97M-V change to the model with outer waters": 13.5, "total with 12 outer waters": -6.5}, "species": [{"species": "[Cu(C₄H₂O₄)(H₂O)₃]", "spin": "doublet", "spins_tried": ["doublet"], "ωB97M-V_⟨S²⟩": 0.752, "coordination_number": 5, "shape": "square pyramidal", "opposite_each_other": ["H₂O and carboxyl O of C₄H₂O₄", "H₂O and carboxyl O of C₄H₂O₄"], "bonds_to_the_centre": [{"donor": "carboxyl O of C₄H₂O₄", "B3LYP-D4_lengths_Å": [1.935, 1.936], "ωB97M-V_bond_orders": [0.25, 0.25]}, {"donor": "H₂O", "B3LYP-D4_lengths_Å": [2.043, 2.046, 2.287], "ωB97M-V_bond_orders": [0.15, 0.15, 0.07]}], "ωB97M-V_charges_e": {"Cu": 1.43, "C₄H₂O₄": -1.65, "H₂O, on average": 0.07}, "ωB97M-V_spin_on_the_centre": 0.75, "most_positive_proton": {"on": "O", "ωB97M-V_charge_e": 0.439, "B3LYP-D4_bond_length_Å": 0.972}, "ωB97M-V_levels_eV": {"highest filled": -9.866, "lowest empty": -0.609}, "ωB97M-V_dipole_D": 21.29, "ωB97M-V_SMD_solvation_energy_kJ_per_mol": -242.0, "B3LYP-D4_zero_point_energy_kJ_per_mol": 350.3, "symmetry_number": 1, "searched": {"relaxations by the learned potential": 220, "constitutions ranked by DFT": 32, "forms that DFT began to relax": 9}, "other_forms": [{"form": "[Cu(C₄H₂O₄)(H₂O)₅]", "spin": "doublet", "shape": "octahedral", "donors": {"carboxyl O of C₄H₂O₄": 1, "H₂O": 5}}, {"form": "[Cu(C₄H₂O₄)(H₂O)₂]", "spin": "doublet", "shape": "square planar", "donors": {"carboxyl O of C₄H₂O₄": 2, "H₂O": 2}}], "B3LYP-D4_harmonic_wavenumbers_cm⁻¹": "38 62 65 70 89 101 124 146 158 161 178 182 211 214 224 261 320 336 350 365 380 428 456 482 493 594 631 652 666 681 738 851 859 918 984 1013 1205 1335 1417 1419 1577 1577 1585 1598 1605 1710 3169 3184 3739 3741 3759 3813 3814 3837", "B3LYP-D4_atoms_Å": "Cu 0.000 0.000 0.000; O -0.877 0.653 1.596; C -2.092 0.466 1.979; O -2.516 0.900 3.064; C -3.052 -0.317 1.132; C -3.256 -0.253 -0.195; C -2.581 0.617 -1.215; O -1.304 0.773 -1.204; O -3.305 1.150 -2.075; H -3.737 -0.933 1.722; H -4.097 -0.820 -0.607; O -0.513 -2.227 0.059; O 1.667 -0.295 1.148; O 1.228 -0.224 -1.617; H -1.461 -2.374 -0.089; H -0.071 -2.724 -0.648; H 1.438 -0.467 2.077; H 2.232 -1.039 0.876; H 0.722 -0.320 -2.441; H 1.824 -0.991 -1.584", "forms_compared_with_outer_waters": {"about": "Each is from its own search, and as DFT left it. Their free energies are by ωB97M-V and the learned potential's vibrations, and are unsure by about 10 kJ/mol. ", "forms": [{"form": "[Cu(C₄H₂O₄)(H₂O)₃]", "spin": "doublet", "shape": "square pyramidal", "donors": {"carboxyl O of C₄H₂O₄": 2, "H₂O": 3}, "free_energy_kJ_per_mol": 0}, {"form": "[Cu(C₄H₂O₄)(H₂O)₅]", "spin": "doublet", "shape": "octahedral", "donors": {"carboxyl O of C₄H₂O₄": 1, "H₂O": 5}, "free_energy_kJ_per_mol": 7}]}, "its_clusters_with_outer_waters": [{"hydrogen_bonds_given_to_the_outer_waters": 5, "hydrogen_bonds_taken_from_them": 6, "ωB97M-V_charge_on_them_e": 0.05, "B3LYP-D4_bonds_to_the_centre_Å": {"carboxyl O of C₄H₂O₄": [1.951, 1.962], "H₂O": [2.005, 2.011, 2.266]}, "ωB97M-V_chemical_potential_less_that_with_no_outer_waters_kJ_per_mol": -30.7}], "the_first_cluster's_B3LYP-D4_atoms_Å": "Cu 0.000 0.000 0.000; O -0.988 0.666 1.544; C -2.234 0.589 1.833; O -2.666 0.896 2.965; C -3.240 0.104 0.835; C -3.307 0.319 -0.490; C -2.384 1.098 -1.369; O -1.122 1.068 -1.205; O -2.908 1.768 -2.297; H -4.082 -0.415 1.301; H -4.198 -0.036 -1.015; O -0.941 -2.048 -0.236; O 1.375 -0.759 1.256; O 1.288 -0.092 -1.533; H -0.236 -2.712 -0.260; H -1.384 -2.109 -1.122; H 1.499 -0.256 2.105; H 2.265 -0.850 0.833; H 0.902 -0.385 -2.400; H 2.132 -0.562 -1.356; O 2.254 3.270 -0.210; H 1.701 3.095 0.589; H 1.631 3.230 -0.973; O -1.998 4.469 -2.340; H -2.232 4.871 -3.190; H -2.376 3.565 -2.380; O -0.695 0.745 4.884; H -1.402 0.863 4.201; H -0.743 1.539 5.437; O 1.672 0.621 3.556; H 0.837 0.633 4.098; H 2.384 0.361 4.160; O -1.057 1.730 -4.458; H -1.784 1.765 -3.798; H -0.376 2.298 -4.050; O 0.008 -0.681 -3.827; H 0.474 -1.060 -4.587; H -0.364 0.190 -4.135; O 3.571 -0.858 -0.316; H 4.286 -1.507 -0.397; H 3.992 0.045 -0.313; O 4.435 1.680 -0.364; H 3.624 2.256 -0.300; H 4.998 1.951 0.377; O -2.086 -2.024 -2.688; H -2.220 -2.887 -3.108; H -1.351 -1.598 -3.192; O -5.635 2.049 -2.638; H -5.714 2.614 -3.421; H -4.665 1.933 -2.512; O 0.451 3.067 -2.319; H -0.237 3.766 -2.334; H -0.041 2.300 -1.948; O 0.761 2.817 2.076; H 0.006 2.227 1.875; H 1.315 2.241 2.642"}, {"species": "[Cu(C₄H₂O₄)(H₂O)₂]⁻", "spin": "singlet", "coordination_number": 3, "shape": "T-shaped", "opposite_each_other": ["H₂O and carboxyl O of C₄H₂O₄"], "bonds_to_the_centre": [{"donor": "carboxyl O of C₄H₂O₄", "B3LYP-D4_lengths_Å": [1.917], "ωB97M-V_bond_orders": [0.22]}, {"donor": "H₂O", "B3LYP-D4_lengths_Å": [1.971, 2.319], "ωB97M-V_bond_orders": [0.17, 0.06]}], "ωB97M-V_charges_e": {"Cu": 0.72, "C₄H₂O₄": -1.77, "H₂O, on average": 0.03}, "most_positive_proton": {"on": "O", "ωB97M-V_charge_e": 0.441, "B3LYP-D4_bond_length_Å": 0.971}, "ωB97M-V_levels_eV": {"highest filled": -8.45, "lowest empty": 0.638}, "ωB97M-V_dipole_D": 17.89, "ωB97M-V_SMD_solvation_energy_kJ_per_mol": -382.1, "B3LYP-D4_zero_point_energy_kJ_per_mol": 280.0, "symmetry_number": 1, "searched": {"relaxations by the learned potential": 440, "constitutions ranked by DFT": 31, "forms that DFT began to relax": 14}, "other_forms": [{"form": "[Cu(C₄H₂O₄)(H₂O)]⁻", "spin": "singlet", "shape": "T-shaped", "donors": {"carboxyl O of C₄H₂O₄": 2, "H₂O": 1}}, {"form": "[Cu(C₄H₃O₄)(OH)]⁻", "spin": "singlet", "shape": "linear", "donors": {"carboxyl O of C₄H₃O₄": 1, "OH": 1}, "the_ligands'_movable_protons_are_on": {"carboxyl O": 1}}], "B3LYP-D4_harmonic_wavenumbers_cm⁻¹": "15 22 45 65 70 82 91 128 137 178 199 220 281 290 353 401 417 449 485 530 594 640 662 740 767 821 854 909 984 1000 1171 1320 1416 1433 1552 1578 1585 1585 1698 3157 3178 3325 3748 3814 3818", "B3LYP-D4_atoms_Å": "Cu 0.000 0.000 0.000; O 0.701 1.749 -0.353; C 0.033 2.808 -0.080; O -1.208 2.870 0.024; C 0.837 4.070 0.071; C 1.655 4.342 1.099; C 1.921 3.418 2.259; O 3.052 3.513 2.810; O 1.004 2.618 2.619; H 0.705 4.805 -0.731; H 2.214 5.283 1.103; O 0.408 0.016 2.283; O -0.756 -1.818 -0.096; H -0.416 -2.431 0.577; H 1.166 -0.542 2.515; H -0.662 -2.282 -0.944; H 0.711 0.947 2.444", "forms_compared_with_outer_waters": {"about": "Each is from its own search, and as DFT left it. Their free energies are by ωB97M-V and the learned potential's vibrations, and are unsure by about 10 kJ/mol. ", "forms": [{"form": "[Cu(C₄H₂O₄)(H₂O)₃]⁻", "spin": "singlet", "shape": "tetrahedral", "donors": {"carboxyl O of C₄H₂O₄": 1, "H₂O": 3}, "free_energy_kJ_per_mol": 0}, {"form": "[Cu(C₄H₂O₄)(H₂O)]⁻", "spin": "singlet", "shape": "T-shaped", "donors": {"carboxyl O of C₄H₂O₄": 2, "H₂O": 1}, "free_energy_kJ_per_mol": 20}, {"form": "[Cu(C₄H₂O₄)(H₂O)₂]⁻", "spin": "singlet", "shape": "T-shaped", "donors": {"carboxyl O of C₄H₂O₄": 1, "H₂O": 2}, "free_energy_kJ_per_mol": 20}]}, "its_clusters_with_outer_waters": [{"its_form_in_this_cluster": {"form": "[Cu(C₄H₂O₄)(H₂O)₃]⁻", "spin": "singlet", "shape": "tetrahedral", "donors": {"carboxyl O of C₄H₂O₄": 1, "H₂O": 3}}, "hydrogen_bonds_given_to_the_outer_waters": 3, "hydrogen_bonds_taken_from_them": 11, "ωB97M-V_charge_on_them_e": -0.34, "B3LYP-D4_bonds_to_the_centre_Å": {"carboxyl O of C₄H₂O₄": [2.028], "H₂O": [2.049, 2.252, 2.279]}, "ωB97M-V_chemical_potential_less_that_with_no_outer_waters_kJ_per_mol": -33.3}], "the_first_cluster's_B3LYP-D4_atoms_Å": "Cu 0.000 0.000 0.000; O -1.536 -1.287 -0.313; C -2.608 -1.402 0.359; O -2.683 -1.219 1.608; C -3.839 -1.762 -0.406; C -4.087 -1.263 -1.626; C -3.201 -0.276 -2.342; O -2.554 -0.671 -3.347; O -3.201 0.919 -1.919; H -4.565 -2.415 0.086; H -5.004 -1.539 -2.159; O -0.040 -0.642 2.187; O -1.093 1.935 -0.368; O 1.740 0.473 -0.974; H 0.041 0.058 2.853; H -0.998 -0.889 2.162; H -0.423 2.464 -0.858; H -1.782 1.669 -1.015; H 1.673 1.418 -1.251; H 2.514 0.399 -0.354; O 1.034 2.996 -1.748; H 1.483 3.848 -1.647; H 0.739 2.934 -2.700; O 0.077 2.522 -4.203; H -0.884 2.711 -4.072; H 0.143 1.544 -4.082; O 2.219 -2.219 1.481; H 2.079 -2.416 0.523; H 1.397 -1.768 1.768; O 2.000 -2.539 -1.280; H 1.099 -2.876 -1.514; H 1.965 -1.588 -1.477; O -2.623 2.899 -3.720; H -2.822 2.180 -3.069; H -2.815 3.723 -3.248; O -0.551 -3.432 -1.687; H -0.976 -2.679 -1.217; H -1.007 -3.453 -2.560; O -4.703 1.785 0.274; H -4.239 1.425 -0.517; H -3.973 1.928 0.916; O -2.110 -3.267 -3.986; H -1.642 -3.232 -4.834; H -2.341 -2.324 -3.782; O -2.475 1.753 2.017; H -1.874 1.917 1.258; H -2.539 0.781 2.051; O 3.711 -0.014 0.805; H 3.748 0.616 1.541; H 3.244 -0.810 1.167; O 0.177 -0.181 -3.611; H -0.780 -0.336 -3.443; H 0.597 -0.164 -2.734; O -5.323 -0.286 2.154; H -4.442 -0.712 2.097; H -5.268 0.407 1.462"}], "run_times": ["a search by a learned potential (OrbMol-v2, with a cheap continuum), with single points and forces by B3LYP-D4 in C-PCM water in PySCF, 2 runs (20 to 26 atoms): 619 to 1,565 s each on 16 vCPUs (AMD EPYC).", "relaxation of the likeliest forms by B3LYP-D4 in C-PCM water, in PySCF (26 atoms): 1,259 s on 16 vCPUs (AMD EPYC).", "a search by a learned potential (OrbMol-v2, with a cheap continuum), with single points by B3LYP-D4 in C-PCM water in PySCF (3 atoms): 18 s on 8 vCPUs (AMD EPYC).", "relaxation of the likeliest forms by B3LYP-D4 in C-PCM water, in PySCF (3 atoms): 17 s on 4 vCPUs (AMD EPYC).", "vibrations by B3LYP-D4 in C-PCM water, in PySCF, 2 runs (2 to 3 atoms): 5 to 7 s each on 4 vCPUs (AMD EPYC).", "def2-TZVPD single points in PySCF, in four functionals in SMD water, and in ωB97M-V also in C-PCM and a vacuum, 11 runs (2 to 23 atoms): 5 to 1,638 s each on 4 vCPUs (AMD EPYC, Intel Xeon).", "def2-TZVPD single points in PySCF, in four functionals in SMD water, and in ωB97M-V also in C-PCM and a vacuum (26 atoms): 1,137 s on 8 vCPUs (Intel Xeon).", "vibrations by B3LYP-D4 in C-PCM water, in PySCF, 6 runs (14 to 26 atoms): 202 to 1,112 s each on 16 vCPUs (AMD EPYC).", "a search of outer waters by a learned potential (OrbMol-v2, with a cheap continuum), 5 runs (50 to 62 atoms): 923 to 1,623 s each on 32 vCPUs (AMD EPYC).", "relaxation with outer waters by B3LYP-D4 in C-PCM water, in PySCF, 2 runs (56 to 62 atoms): 1,250 to 1,580 s each on 32 vCPUs (AMD EPYC, Intel Xeon).", "def2-TZVPD single points in PySCF, in three functionals in SMD water, 4 runs (53 to 62 atoms): 1,080 to 1,531 s each on 32 vCPUs (AMD EPYC).", "vibrations with outer waters by B3LYP-D4 in C-PCM water, in PySCF, 7 runs (56 atoms): 1,659 to 2,884 s each on 32 vCPUs (AMD EPYC).", "a search by a learned potential (OrbMol-v2, with a cheap continuum), with single points by B3LYP-D4 in C-PCM water in PySCF (17 atoms): 184 s on 16 vCPUs (AMD EPYC).", "relaxation of the likeliest forms by B3LYP-D4 in C-PCM water, in PySCF, 2 runs (17 to 20 atoms): 406 to 415 s each on 8 vCPUs (AMD EPYC, Intel Xeon).", "a search for forms with more bound waters by a learned potential (OrbMol-v2, with a cheap continuum), with single points by B3LYP-D4 in C-PCM water in PySCF (20 atoms): 85 s on 8 vCPUs (AMD EPYC).", "relaxation with outer waters by B3LYP-D4 in C-PCM water, in PySCF, 3 runs (50 to 56 atoms): 1,032 to 1,755 s each on 16 vCPUs (AMD EPYC, Intel Xeon).", "def2-TZVPD single points in PySCF, in three functionals in SMD water (50 atoms): 1,674 s on 16 vCPUs (AMD EPYC).", "relaxation by B3LYP-D4 in C-PCM water, in PySCF (2 atoms): 17 s on 4 vCPUs (AMD EPYC).", "ωB97M-V/def2-QZVPPD single point in SMD water, in PySCF, 2 runs (17 to 20 atoms): 242 to 385 s each on 8 vCPUs (AMD EPYC, Intel Xeon).", "ωB97M-V/def2-QZVPPD single point in SMD water, in PySCF, 2 runs (2 to 3 atoms): 5 to 8 s each on 4 vCPUs (AMD EPYC)."]}